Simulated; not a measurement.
{"formula": "Y5Ge4", "space_group": "Cmce", "property": "vacancy", "of": {"defect": "Y vacancy", "site": ["Y", "4a", 0, 0, 0], "charge": 0}, "method": {"name": "r²SCAN supercell, relaxed in a fixed cell", "program": "dft", "known_error": "In 25 pure metals the vacancy's energy was 0.3 eV from the measured one on average and up to 1.1 eV off; no alloy or metallic compound was checked, and of magnetic compounds only two oxides, whose O vacancies were 0.3 and 0.9 eV too high."}, "notes": ["It is in a supercell of 54 atoms that repeats every 10.9 Å.", "Its cell was run without spin, so no moment was looked for.", "In the compound the chemical potential of Y is at most its element's, and wherever it is lower, the vacancy costs less by as much.", "An element's sites are numbered in the order in which the structure lists them."], "caution": "The crystal's structure or ground state is in some doubt; see the notes after the results.", "structure": {"cell": {"a": 14.752, "b": 7.704, "c": 7.717}, "sites": [["Y", "4a", 0, 0, 0], ["Y", "16g", 0.139, 0.1712, 0.3335], ["Ge", "8d", 0.203, 0, 0], ["Ge", "8f", 0, 0.1269, 0.6278]], "relaxed_in": "r²SCAN", "starting_structure": "a measured one from the Crystallography Open Database"}, "values": {"formation_energy_with_its_atom_put_in_its_element_eV": 2.71, "the_same_with_no_atom_moved_eV": 3.36, "element_as": "hcp Y (space group P6_3/mmc, ferromagnetic in r²SCAN, unlike the real metal; the moments lower that metal by about 40 meV per Y atom)", "change_of_net_moment_muB": null}, "ground_state": {"method": "r²SCAN", "program": "dft", "energy_above_hull_meV_per_atom": 10, "magnetic_order": "none"}, "notes_on_the_results": {"notes": ["Of the sites that DFT relaxed, the cheapest is Y1.", "Relaxing moves the nearest atoms: 6 Ge by 0.11 Å outwards on average; 8 Y by 0.13 Å inwards on average.", "A learned potential (PET-OMat) gave DFT its first guesses, and found no other low minimum by pushing the atoms around this vacancy. Also relaxed: Y2, 0.79 eV higher (its largest move is Y's 0.44 Å). That comparison is only on the relaxation's coarser k-points.", "The remaining notes are on the crystal's structure and ground state.", "The crystal's relaxation moved far from the starting structure.", "The crystal's relaxation began in space group Pnma with 36 atoms in the primitive cell, and ended within 0.03 Å of the higher symmetry of space group Cmce."]}, "run_times": {"this_property": ["The learned potential PET-OMat, relaxations of a supercell with a vacancy (53 atoms, 2 defect positions): 46 s on 16 vCPUs (Intel Xeon).", "r²SCAN relaxation in a fixed cell, 4 runs (12 k-points): from 26 s (54 atoms, 4 steps) to 70 s (53 atoms, 5 steps) on 16 vCPUs, summing to 3.7 min.", "r²SCAN single point, 4 runs: from 13 s (18 atoms, 36 k-points) to 3.3 min (18 atoms, 360 k-points) on 4 vCPUs, summing to 5.6 min.", "r²SCAN single point (53 atoms, 120 k-points): 5 s on one H100 GPU.", "Together these used 94 vCPU-minutes and 5 s of an H100.", "Its runs, timed or not, include those on the perfect crystal, but not any shared ones behind its element's energy."]}}